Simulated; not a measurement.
{"formula": "CoCrTe4", "space_group": "P2/m", "property": "orbital make-up of the electronic states", "method": {"name": "r²SCAN+rVV10, with Löwdin's projections of the states", "program": "our DFT code", "known_error": "In our tests on 61 crystals, our DFT code and VASP agreed within 0.05 eV on a centre and 1 point on a share nine times in ten, but another choice of orbitals often changes a share by 10 to 60% of itself, and typically moves a centre by 0.1 eV, or by 0.3 for an early metal's d and 0.7 for a metal's p."}, "notes": ["Our DFT code projects the states on free atoms' orbitals, made orthogonal by Löwdin's method, and our own script averages over energy, so counts and shares are approximate.", "A shell's centre is the mean energy of the middle 80% of its filled states, over all its element's atoms, and its marks are the means around their 10% and 90% points. Its count includes its share of the bonds, so a formally empty shell has one too.", "Energies are from the Fermi level, and states are counted down to −12 eV, or −17 for Cr 3d, Te 5s and Te 5p. A shell may have gaps between its marks, so its centre is a mean and needn't be a level. Weight in a distant band can pull a mark far out, and the centre too.", "Densities of states are of both spins, and are converged to about 5%, except beside narrow peaks and in dips. Those at the Fermi level are averaged over about 0.1 eV, so beside a steep edge they take in its tail.", "The rest of the states lies in shells that aren't named, such as most elements' outer s, or in no orbital, as between the atoms. Most metals' empty p shells aren't projected on, so their neighbours' counts and shares take in part of that weight.", "These states are calculated without spin–orbit coupling, which would split Te 5p.", "The remaining notes are on the crystal's structure and ground state.", "r²SCAN+rVV10 can give a metal moments that are too large, or that the real one lacks, and can choose the wrong order."], "values": {"filled_shells": {"Co 3d": {"electrons_per_atom": 8.0, "centre_eV": -1.6, "lower_mark_eV": -3.4, "upper_mark_eV": -0.6}, "Cr 3d": {"electrons_per_atom": 5.0, "centre_eV": -1.94, "lower_mark_eV": -4.3, "upper_mark_eV": -0.8}, "Te 5s": {"electrons_per_atom": 1.9, "centre_eV": -11.24, "lower_mark_eV": -12.5, "upper_mark_eV": -7.8}, "Te 5p": {"electrons_per_atom": 4.2, "centre_eV": -2.95, "lower_mark_eV": -5.1, "upper_mark_eV": -0.8}}, "states_at_the_fermi_level_per_eV_per_atom": 0.5, "mean_states_per_eV_per_atom_in_ranges_from_the_fermi_level": {"−1.5 to 0 eV": 1.14, "−0.3 to 0 eV": 0.52, "0 to 0.3 eV": 0.45, "0 to 1.5 eV": 0.38}, "shares_at_the_fermi_level_percent": {"Te 5p": 61, "Co 3d": 25, "Cr 3d": 9, "Te 5s": 2, "the rest": 3}, "states_at_the_fermi_level_per_eV_per_atom_of_its_element": {"Co 3d": 0.75, "Cr 3d": 0.27, "Te 5s": 0.013, "Te 5p": 0.46}}, "structure": {"cell": {"a": 5.787, "b": 3.796, "c": 6.627, "beta": 89.29}, "sites": [["Co", "1a", 0, 0, 0], ["Cr", "1f", 0, 0.5, 0.5], ["Te", "2m", 0.2561, 0, 0.6784], ["Te", "2n", 0.237, 0.5, 0.1494]], "relaxed_in": "r²SCAN+rVV10", "starting_structure": "a calculated one from the Alexandria database"}, "ground_state": {"method": "r²SCAN+rVV10", "program": "our DFT code", "energy_above_hull_meV_per_atom": 54, "magnetic_order": "antiferromagnetic"}, "notes_on_the_results": {"notes": ["Within 1.5 eV of the Fermi level the density of states, per eV and atom and averaged over about 0.1 eV, is highest (1.74) at −1.10 eV. Within 1.5 eV of the Fermi level it is lowest (0.13) at +0.90 eV."]}, "run_times": {"this_property": ["Our DFT code, r²SCAN+rVV10 single point with density of states (12 atoms, 162 k-points, 1,020-point k-mesh for the density of states, spin-polarised): 73 s on 16 vCPUs (AMD EPYC)."]}}